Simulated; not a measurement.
{"formula": "Cs3Ir2H9", "space_group": "P6_3/mmc", "property": "lattice thermal conductivity", "of": {"temperature_K": 300}, "method": {"name": "the phonons' Boltzmann equation with three-phonon, four-phonon and isotope scattering, and wave-like tunnelling between branches, on forces from r²SCAN", "program": "The DFT code, phono3py 4.13 and FourPhonon 1.3, with our own scripts for the force constants", "known_error": "In our tests near 300 K, some in PBEsol, crystals that were too anharmonic for this method or had imaginary modes came out at 0.3 to 4 times the measured value."}, "notes": ["The crystal is taken as perfectly ordered, and any mixing of its elements on one kind of site, as in a solid solution, would usually lower the conductivity, and greatly if their masses differ widely.", "An element's sites are numbered in the order in which the structure lists them.", "Wavevectors q are in the reciprocal axes of the conventional cell.", "The values leave out spin–orbit coupling.", "The remaining notes are on the crystal's structure and ground state.", "The gap in r²SCAN is typically 20 to 30% too narrow, by our tests."], "caution": "Some of these results are doubtful; see the notes after them.", "structure": {"cell": {"a": 6.289, "c": 15.42}, "sites": [["Cs", "2b", 0, 0, 0.25], ["Cs", "4f", "1/3", "2/3", 0.0879], ["Ir", "4f", "1/3", "2/3", 0.6681], ["H", "6h", 0.5419, 0.0838, 0.25], ["H", "12k", 0.2215, 0.443, 0.5998]], "relaxed_in": "r²SCAN", "starting_structure": "a calculated one from the Alexandria database"}, "values": {"conductivity_W_per_m_K": null}, "ground_state": {"method": "r²SCAN", "program": "dft", "energy_above_hull_meV_per_atom": 0, "magnetic_order": "none"}, "notes_on_the_results": {"notes": ["The conductivity isn't settled, since the calculation gives its phonons a mean width of 8.5% of their frequencies, which is too wide for the method, whose limit is 8%. That width may be the method's error, since the crystal has stiff bonds, with phonons up to 2129 cm⁻¹, and where such bonds swing, as in a molecular ion, this method can overstate four-phonon scattering. Without four-phonon scattering, whose calculated rates are unsure once they are so high, the mean width would be 1.8%. The fitted force constants give no imaginary phonon.", "The solution itself came to 1.42 W/(m K), as a mean over directions. That and the figures below may be far off, and count as no values. In our tests, crystals that were too anharmonic mostly came out at 0.4 to 0.9 times their measured conductivities, but CuI at 4 times. The force constants were fitted to the forces in 46 randomly displaced supercells, with Born charges found by perturbation theory with r²SCAN.", "By direction, the solution came to 1.47 W/(m K) in the plane of a and b, and 1.32 along c.", "The heat capacity is 1.17 MJ/(m³ K). In displacements as large as classical thermal motion's, the cubic forces are 22% of the harmonic ones. The strongest bonds set that figure, which says little of a loosely held atom. Over all the modes, most of which carry little heat, the phonons' widths are on average 8.5% of their frequencies, and would be 1.8% without four-phonon scattering. Four-phonon collisions make 10% of the scattering of those that carry the heat.", "Half of the heat is carried by phonons below 22 cm⁻¹, and nine tenths below 48, in a spectrum that reaches 2129 and whose widest gap runs from 1488 to 2063. Half is carried by free paths of over 24 nm, in modes that hold 1.6% of the heat capacity. Half is carried by phonons that are faster than 1.1 km/s, and half by those that live longer than 18 ps. These medians follow whichever modes still carry the heat, so more scattering can raise them.", "By frequency, in steps of 10 cm⁻¹ from zero, the shares of the heat are 15, 25, 27, 16, 8, 4 and 2%, with 3% above 70. By branch, counted from the lowest at each wavevector, the first 6 carry 22, 23, 10, 7, 15 and 5%, and the other 78 together 18%.", "These are the 8 modes with the largest shares of the heat on this mesh of 243 wavevectors, each with its number of equivalent wavevectors, its frequency, speed and lifetime, and their joint share: branch 5 at q = (1/9, 0, 1/3), ×12, 22 cm⁻¹, 2.0 km/s, 24 ps, 5.2%; branch 1 at q = (1/9, 0, 0), ×6, 7 cm⁻¹, 1.0 km/s, 180 ps, 5.2%; branch 2 at q = (1/9, 0, 0), ×6, 8 cm⁻¹, 1.1 km/s, 130 ps, 4.8%; branch 3 at q = (1/9, 0, 0), ×6, 16 cm⁻¹, 2.3 km/s, 29 ps, 4.5%; branch 1 at q = (1/9, 0, 1/3), ×12, 11 cm⁻¹, 1.1 km/s, 57 ps, 3.8%; branch 2 at q = (1/9, 0, 1/3), ×12, 14 cm⁻¹, 1.4 km/s, 24 ps, 2.6%; branch 5 at q = (1/9, 1/9, 1/3), ×12, 30 cm⁻¹, 2.0 km/s, 14 ps, 2.5%; branch 2 at q = (0, 0, 1/3), ×2, 8 cm⁻¹, 1.1 km/s, 170 ps, 2.4%. The modes nearest Γ also stand for the longer waves that the mesh misses, so their shares, and those of the lowest frequencies, depend on the mesh.", "It would be 12% higher without four-phonon scattering, the same with one isotope of each element, and 2% lower by relaxation times, which treat every collision as resisting the flow. Tunnelling between modes gives 19% of it, or 0.27 W/(m K), which is left out of the shares of the heat above. Our own correction for the longest sound waves, which phono3py's mesh samples poorly, gives 12% of the conductivity. In grains of 100 nm, whose walls scatter every phonon, it is 1.10 W/(m K), or 77% as much. That includes 0.27 W/(m K) of tunnelling, which was calculated again with the walls' scattering added to the modes' widths. Of the heat in those grains, tunnelling aside, half is carried below 27 cm⁻¹ and nine tenths below 57, and the lowest three branches carry 48%. With tunnelling, the conductivity within such a grain is 1.14 W/(m K) along a, 1.14 along b and 1.00 along c. Tunnelling isn't calculated again for the mean values without four-phonon scattering and with one isotope of each element, but is held at 0.27 W/(m K).", "By the fitted force constants, the lowest optical mode at Γ is 19 cm⁻¹, moving the atoms mostly perpendicular to c, with 53% of its kinetic energy on Ir and 46% on Cs (25% on Cs2 and 21% on Cs1); and the lowest mode of the waves that double the cell, at A, is 12 cm⁻¹, moving the atoms mostly perpendicular to c, with 50% of its kinetic energy on Cs (32% on Cs2 and 17% on Cs1) and 49% on Ir. Under 40 cm⁻¹ the fit can be off by tens of cm⁻¹, and can hide a weak instability. A mode can be low because its atoms are heavy, so these shares needn't show which atom is held most loosely.", "At 300 K its phonons are strongly damped. Heat then also shifts their frequencies, which is left out, and can change the value by a third or more. The widths and the four-phonon share may be too high, and the conductivity too low, since the crystal has stiff bonds, with phonons up to 2129 cm⁻¹, and where such bonds swing, as in a molecular ion, this method can overstate four-phonon scattering. Hydrogen's zero-point motion is large, and its effect on the force constants is left out. In our test, r²SCAN gave LiH 1.5 times its measured conductivity, and NaH 3 times a pressed pellet's.", "A separate calculation of its harmonic spectrum, by frozen waves, found no imaginary mode at its own wavevectors."]}, "run_times": {"this_property": ["Drawing of randomly displaced supercells: 1 s on 4 vCPUs (AMD EPYC).", "r²SCAN single point, 50 runs: from 8 s (84 atoms, 3 k-points) to 72 s (140 atoms, 6 k-points) on 16 vCPUs, summing to 15 min.", "r²SCAN DFPT permittivity and Born charges with their ground state (28 atoms, 50 k-points, further k-points of its own for the field's response): 20 s on 16 vCPUs (Intel Xeon).", "phono3py and FourPhonon, phonon Boltzmann transport with three-phonon scattering and randomly sampled four-phonon processes, after a fit of force constants to given forces (28 atoms, 243 three-phonon q-points): 3.1 min on 16 vCPUs (AMD EPYC).", "Together these used 5.0 vCPU-hours."]}}